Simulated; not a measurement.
{"formula": "Cu3(SeO3)2F2", "space_group": "C2/m", "property": "electric field gradients and quadrupole couplings", "method": {"name": "r²SCAN+U+rVV10 (U = 3 eV on Cu)", "program": "dft", "known_error": "In our tests on 74 crystals, none a known magnet or with a U, 83 quadrupole couplings lay typically 10% from the measured ones, but small ones can be far off, and in four salts with nearly degenerate d orbitals Fe's Mössbauer splittings were mostly 1.6 to 3 times too large."}, "notes": ["The gradients are for atoms at rest. Vzz is the tensor's principal value of largest size. A coupling is the size of eQVzz/h, for the isotope's tabulated quadrupole moment Q (Stone, IAEA, INDC(NDS)-0833, 2021). A site's number counts its element's sites in the structure's order.", "The gradients are those of the magnetic state, whose order, uneven filling of the orbitals or slight distortion can give a site a gradient or an asymmetry that the structure's symmetry forbids. Where it makes a site's atoms differ, the largest is given. An NQR line leaves out the hyperfine field of that order, which would split it.", "The remaining notes are on the crystal's structure and ground state.", "In our tests on ten oxides and oxychlorides of divalent Cu, the gap in r²SCAN with a U missed measured ones by 0.4 eV on average, and was from 1.0 too narrow to 0.4 too wide.", "r²SCAN+U+rVV10 can choose the wrong magnetic order, or give one to a crystal that really has none."], "caution": "Some of these results are doubtful; see the notes after them.", "structure": {"cell": {"a": 8.704, "b": 6.206, "c": 6.666, "beta": 109.49}, "sites": [["Cu", "2a", 0, 0, 0], ["Cu", "4i", 0.4642, 0, 0.2454], ["Se", "4i", 0.1574, 0, 0.6955], ["O", "4i", 0.3502, 0, 0.8576], ["O", "8j", 0.0679, 0.1913, 0.8139], ["F", "4i", 0.3233, 0, 0.4034]], "relaxed_in": "r²SCAN+U+rVV10 (U = 3 eV on Cu)", "starting_structure": "a calculated one, made by putting other elements into a structure from the Materials Project or the Crystallography Open Database and relaxing it with the learned potential PET-OMat"}, "values": {"sites": {"Cu1": {"Vzz_1e21_V_per_m2": -12.1, "asymmetry": 0.55, "Vzz_axis": "at 90° to its shortest bond (to O)", "isotope": "63Cu", "quadrupole_coupling_size_MHz": 64.6, "highest_NQR_line_MHz": 33.9}, "Cu2": {"Vzz_1e21_V_per_m2": -19.0, "asymmetry": 0.28, "Vzz_axis": "at 83° to its shortest bond (to F)", "isotope": "63Cu", "quadrupole_coupling_size_MHz": 101, "highest_NQR_line_MHz": 51.2}, "Se": {"Vzz_1e21_V_per_m2": -34.6, "asymmetry": 0.22}, "O1": {"Vzz_1e21_V_per_m2": 13.5, "asymmetry": 0.17, "isotope": "17O", "quadrupole_coupling_size_MHz": 8.34, "highest_NQR_line_MHz": 2.49}, "O2": {"Vzz_1e21_V_per_m2": 12.7, "asymmetry": 0.98, "isotope": "17O", "quadrupole_coupling_size_MHz": 7.88, "highest_NQR_line_MHz": 2.09}, "F": {"Vzz_1e21_V_per_m2": 8.55, "asymmetry": 0.26}}}, "ground_state": {"method": "r²SCAN+U+rVV10", "program": "dft", "energy_above_hull_meV_per_atom": 68, "magnetic_order": "antiferromagnetic"}, "notes_on_the_results": {"notes": ["By Löwdin's projections, Cu1's d orbitals hold 9.27 electrons, and dxy + dx²−y² − (dxz + dyz)/2 − dz² is −0.64, with z along the axis of Vzz; Cu2's d orbitals hold 9.20 electrons, and dxy + dx²−y² − (dxz + dyz)/2 − dz² is −0.72, with z along the axis of Vzz. These counts move charge from anions to cations, so they compare only between sites with like neighbours, and to about 0.03 electron. A positive imbalance makes Vzz more positive, but uneven p orbitals, which aren't counted, often outweigh it.", "Where the asymmetry is near 1, Vzz's sign and axis say little.", "The remaining notes are on the crystal's structure and ground state.", "The electrons with a U may settle in several states, and this is the lowest that a search found in this cell."]}, "run_times": {"this_property": ["r²SCAN+U+rVV10 single point with electric field gradients (26 atoms, 120 k-points, spin-polarised): 50 s on 16 vCPUs (AMD EPYC).", "r²SCAN+U+rVV10 single point (26 atoms, 120 k-points, spin-polarised): 50 s on 16 vCPUs (AMD EPYC).", "Together these used 27 vCPU-minutes."]}}